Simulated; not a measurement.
{"formula": "SrZrO3", "space_group": "I4/mcm", "property": "phonon-limited carrier mobility", "of": {"carriers": "electrons"}, "method": {"name": "An attempt at the iterated Boltzmann equation with all phonons and electron–phonon matrix elements in PBEsol at the structure given, dipoles and quadrupoles included, on bands that our own script fitted to HSE06's, with spin–orbit coupling in the bands but not in the permittivities", "program": "ABINIT 10.8.3, and our DFT code for HSE06's bands", "known_error": "In our tests it found imaginary phonons in several crystals that exist at 300 K, among them halides of silver and thallium, and cubic perovskites."}, "notes": ["In an oxide whose conduction band is made of d states, as this one's may be, the electrons drag a distortion of the lattice along. This calculation leaves that out, and gave two such oxides five and eight times their measured mobilities.", "The remaining notes are on the crystal's structure and ground state.", "A real form can lie above another if it is made at high pressure or temperature. DFT can also misrank two forms, as r²SCAN puts rutile above anatase, and hcp Co above bcc.", "The gap in r²SCAN is typically 20 to 30% too narrow, by our tests."], "caution": "Some of these results are doubtful; see the notes after them.", "structure": {"cell": {"a": 5.771, "c": 8.358}, "sites": [["Sr", "4b", 0, 0.5, 0.25], ["Zr", "4c", 0, 0, 0], ["O", "4a", 0, 0, 0.25], ["O", "8h", 0.192, 0.692, 0]], "relaxed_in": "r²SCAN", "starting_structure": "a calculated one from the Materials Project"}, "values": {"drift_mobility_300K_cm2_per_V_s": null}, "ground_state": {"method": "r²SCAN", "program": "our DFT code", "energy_above_hull_meV_per_atom": 10, "magnetic_order": "none"}, "notes_on_the_results": {"notes": ["No value is given, since the crystal has imaginary phonons in PBEsol at this structure, which wasn't relaxed in PBEsol. The crystal may distort, or be held by its atoms' own motion, or PBEsol may be wrong at this structure.", "The run's numbers follow all the same, and may be far off. Its mobility at 300 K came out at 35 cm²/(V s) as a mean over directions, with 25 in the basal plane and 55 along c. The imaginary phonons, which reach about 12i meV, are left out of the scattering. Real phonons near zero energy scatter too strongly, since nothing here stiffens them as the atoms' own motion would at 300 K.", "The electrons lie in one valley at Γ. The band nearest the gap holds 91% of the electrons, and the next bands hold the rest.", "Averaged over the electrons at 300 K, their conductivity mass is 0.76 mₑ as a mean over directions and their density-of-states mass 1.00 mₑ. The mobility and that conductivity mass imply that they lose their momentum every 15 fs.", "With PBEsol's gap widened by 1.58 eV, as much as HSE06 widens it, and without spin–orbit coupling, the electronic permittivity is 4.1 as a mean over directions. The highest phonon has 98 meV.", "With a third as many wavevectors for the carriers, the mobility is 11% higher, so a finer mesh would probably lower it further.", "The remaining notes are on the crystal's structure and ground state.", "The crystal lies 10 meV per atom above another structure of this formula, a measured one (COD 1528398) in space group Pnma."]}, "run_times": {"this_property": ["ABINIT, PBEsol search for band valleys with its ground state (10 atoms, bands with spin–orbit coupling): 38 min on 32 vCPUs (Intel Xeon).", "ABINIT, PBEsol DFPT electron–phonon coupling with its ground state and iterative Boltzmann mobilities, completed despite an imaginary phonon (10 atoms, 3×3×3 q-mesh, k-meshes up to 32×32×32 near the band edge, bands with spin–orbit coupling): 4.7 h on 60 vCPUs (AMD EPYC)."]}}